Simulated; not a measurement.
{"formula": "CaSnF6", "space_group": "R-3", "property": "refractive index and optical absorption", "method": {"name": "r²SCAN by independent particles, moved to HSE06's gap, without excitons, local fields, phonons or spin–orbit coupling", "program": "dft", "known_error": "In our tests on 54 crystals with direct gaps over 1.2 eV, it missed the refractive index measured below the gap by 3% on average, while Abbe numbers were about a quarter too high, and absorption near the edge was often only half the measured."}, "notes": ["The onsets rest on HSE06's gap, which is too narrow in such halides, and leave out excitons, which lower a real edge and so take back part of that error. In our tests on five, that gap lay from 1.5 eV under the measured edge of absorption to 0.3 above it.", "The remaining notes are on the crystal's structure and ground state.", "The gap of a halide in r²SCAN is typically 25 to 35% too narrow, by our tests."], "values": {"refractive_index_at_long_wavelengths": 1.38, "electronic_permittivity": 1.89, "refractive_index_at_589_nm": 1.38, "birefringence_at_long_wavelengths": 0.001, "birefringence_at_589_nm": 0.001, "abbe_number": 92, "onset_of_direct_absorption_at_1_per_μm_eV": 8.56, "onset_above_band_gap_eV": 0.41, "onset_of_direct_absorption_at_10_per_μm_eV": 8.81, "direct_absorption_at_589_nm_per_μm": 0, "efficiency_of_an_ideal_solar_cell_0.5_μm_thick_by_direct_absorption_percent": 0.0}, "structure": {"cell": {"a": 5.678, "c": 14.707}, "sites": [["Ca", "3a", 0, 0, 0], ["Sn", "3b", 0, 0, 0.5], ["F", "18f", 0.0237, 0.4214, 0.2442]], "relaxed_in": "r²SCAN", "starting_structure": "a calculated one from the Materials Project"}, "ground_state": {"method": "r²SCAN", "program": "dft", "energy_above_hull_meV_per_atom": 0, "magnetic_order": "none"}, "notes_on_the_results": {"notes": ["Every transition is moved up by 1.45 eV, which makes the least direct gap 8.15 eV, as in HSE06. That is also its band gap.", "The transition across r²SCAN's least direct gap, at Γ, is forbidden or nearly so: its Kane energy 2|p|²/m is under 0.01 eV. The first transition at that point whose mean Kane energy is 1 eV or more lies 0.46 eV higher.", "Direct absorption that is under 1 per μm, but can still matter in a thick piece, begins at the least direct gap of 8.15 eV.", "The polarisations' onsets lie close together: their spread, from where one reaches 1 per μm to where all do, is 0.03 eV.", "Up to 15 eV, the mean ε₂, smoothed, has peaks of 1.5 at 9.6 eV, 2.2 at 11.7 eV, 1.9 at 12.7 eV and 1.6 at 14.3 eV."]}, "run_times": {"this_property": ["HSE06 single point (8 atoms, 50 k-points): 7 s on 16 vCPUs (AMD EPYC).", "r²SCAN single point with independent-particle optics, 2 runs (8 atoms, 5×5×5 k-mesh): 7 s (1 k-point for the optics, 26 empty bands) and 3.1 min (38 empty bands) on 4 vCPUs.", "Together these used 15 vCPU-minutes."]}}